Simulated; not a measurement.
{"formula": "Sb5(PO4)6", "space_group": "P1", "property": "relaxed structure and formation energy", "method": {"name": "r²SCAN", "program": "dft", "known_error": "On oxides and halides in our tests, it missed measured formation enthalpies by 0.07 eV per atom and volumes by 1% on average. Its competing phases and elements may have used any of our builds. Put on one zero, their energies agreed within 0.13 meV per atom in nine of ten, but about one magnetic run in fifty ended in another state."}, "notes": ["The values with spin–orbit coupling rest on a further run, with no atom moved and the spins started along c. All the others leave it out.", "The hull is built from a list of measured and predicted phases of these elements, in the same method. Most of those were relaxed by a learned potential and then loosely by DFT, which in a few left the potential's cell as it was.", "A label such as Sb1 counts that element's sites, in the structure's order.", "The formation energy is relative to rhombohedral Sb, black P (measured enthalpies usually start from red P or else from white P, which lies higher) and O₂ molecules.", "r²SCAN can choose the wrong magnetic order, or give one to a crystal that really has none."], "caution": "Some of these results are doubtful; see the notes after them.", "structure": {"cell": {"a": 8.507, "b": 8.818, "c": 8.67, "alpha": 103.29, "beta": 110.03, "gamma": 112.33}, "sites": [["Sb", "1a", 0, 0, 0], ["Sb", "1a", 0.0919, 0.5744, 0.0396], ["Sb", "1a", 0.4088, 0.2633, 0.6202], ["Sb", "1a", 0.6214, 0.8332, 0.4377], ["Sb", "1a", 0.766, 0.4227, 0.2605], ["P", "1a", 0.1559, 0.3938, 0.3639], ["P", "1a", 0.3154, 0.3534, 0.9738], ["P", "1a", 0.4332, 0.0523, 0.2452], ["P", "1a", 0.7142, 0.1305, 0.7838], ["P", "1a", 0.8235, 0.5779, 0.6829], ["P", "1a", 0.9674, 0.8877, 0.3501], ["O", "1a", 0.1459, 1.0639, 0.5116], ["O", "1a", 0.1268, 0.1729, 0.8962], ["O", "1a", 0.2335, 0.5348, 0.2958], ["O", "1a", 0.0664, 0.202, 0.2224], ["O", "1a", 0.2683, 0.5075, 0.9802], ["O", "1a", 0.2497, 0.9804, 0.0681], ["O", "1a", 0.3279, 0.4222, 0.5344], ["O", "1a", 0.4196, 0.1622, 0.4002], ["O", "1a", 0.4031, 0.3512, 0.8438], ["O", "1a", 0.4306, 0.8804, 0.2691], ["O", "1a", 0.4655, 0.3974, 0.1581], ["O", "1a", 0.5158, 0.1228, 0.7254], ["O", "1a", 0.6153, 0.1589, 0.2382], ["O", "1a", 0.6732, 0.4696, 0.7375], ["O", "1a", 0.7137, -0.0114, 0.8559], ["O", "1a", 0.7339, 0.4895, 0.479], ["O", "1a", 0.7419, 0.0903, 0.6132], ["O", "1a", 0.792, 0.916, 0.3314], ["O", "1a", 0.8774, 0.3157, 0.9301], ["O", "1a", 0.8617, 0.7725, 0.7402], ["O", "1a", 0.9516, 0.7307, 0.3978], ["O", "1a", 0.9709, 0.8569, 0.1702], ["O", "1a", 1.0045, 0.5695, 0.7793], ["O", "1a", 1.0078, 0.4085, 0.4188]], "relaxed_in": "r²SCAN", "before_relaxation": {"source": "a calculated one from the Materials Project", "space_group": "P1", "cell": {"a": 8.694, "b": 8.805, "c": 8.953, "alpha": 104.75, "beta": 111.67, "gamma": 110.92}, "sites": [["Sb", "1a", 0, 0, 0], ["Sb", "1a", 0.0718, 0.5491, 0.0312], ["Sb", "1a", 0.3565, 0.2116, 0.5782], ["Sb", "1a", 0.5971, 0.7939, 0.4522], ["Sb", "1a", 0.7302, 0.393, 0.2533], ["P", "1a", 0.1764, 0.4532, 0.4052], ["P", "1a", 0.2944, 0.3261, 0.9315], ["P", "1a", 0.4065, 0.0052, 0.2263], ["P", "1a", 0.6838, 0.1148, 0.7842], ["P", "1a", 0.7787, 0.5599, 0.6688], ["P", "1a", 0.9219, 0.8389, 0.3108], ["O", "1a", 0.1209, 0.98, 0.4848], ["O", "1a", 0.139, 0.1332, 0.863], ["O", "1a", 0.1397, 0.4138, 0.2121], ["O", "1a", 0.1904, 0.2857, 0.4338], ["O", "1a", 0.2197, 0.463, 0.9402], ["O", "1a", 0.2281, 0.9167, 0.0404], ["O", "1a", 0.3477, 0.6362, 0.5455], ["O", "1a", 0.3671, 0.1147, 0.3594], ["O", "1a", 0.3756, 0.3432, 0.8031], ["O", "1a", 0.4227, 0.8466, 0.2669], ["O", "1a", 0.47, 0.4049, 0.1233], ["O", "1a", 0.4751, 0.0845, 0.6976], ["O", "1a", 0.5974, 0.1344, 0.2487], ["O", "1a", 0.5985, 0.4417, 0.6717], ["O", "1a", 0.7101, 0.0036, 0.8863], ["O", "1a", 0.7228, 0.5199, 0.4698], ["O", "1a", 0.7256, 0.0615, 0.6274], ["O", "1a", 0.7712, 0.864, 0.3489], ["O", "1a", 0.814, 0.3205, 0.9103], ["O", "1a", 0.8267, 0.7619, 0.7556], ["O", "1a", 0.9031, 0.6499, 0.2846], ["O", "1a", 0.9031, 0.8554, 0.1403], ["O", "1a", 0.9438, 0.5308, 0.7604], ["O", "1a", 0.9891, 0.4235, 0.4127]]}}, "values": {"formation_energy_eV_per_atom": -1.952, "energy_above_hull_meV_per_atom": 65, "cohesive_energy_eV_per_atom": 4.84, "band_gap_eV": 0.66, "gap_is_direct": false, "least_direct_gap_eV": 1.57, "density_g_per_cm3": 3.8, "volume_Å3_per_atom": 14.7, "magnetic_order": "ferromagnetic", "kind_of_order_is_decided_in_this_method": false, "net_moment_μB_per_formula_unit": 1.0, "formation_energy_with_spin_orbit_eV_per_atom": -1.946, "band_gap_with_spin_orbit_eV": 0.66, "dimensions_of_bonding": 3, "is_polar": true, "nearest_neighbours_Å": {"P–O": 1.51, "Sb–O": 1.94}, "neighbours": {"Sb1": "6 O at 2.03 to 2.27 Å [SbO₆ octahedron, uneven bonds, angles 79 to 108°]", "Sb2": "5 O (4 at 1.98 to 2.31 and 1 at 2.69 Å) [3 more O at 3.16 to 3.22 Å]", "Sb3": "6 O at 1.94 to 2.00 Å [SbO₆ octahedron, angles 85 to 94°]", "Sb4": "3 O (1 at 1.98, 1 at 2.02 and 1 at 2.03 Å) [SbO₃ trigonal pyramid]", "Sb5": "5 O at 1.99 to 2.30 Å", "P1, P2, P3, P4, P5 and P6": "4 O at 1.51 to 1.57 Å", "O1, O2, O4, O5, O6, O7, O8, O9, O12, O13, O14, O16, O17, O18, O19, O22, O23 and O24": "1 P at 1.51 to 1.57 Å and 1 Sb at 1.94 to 2.17 Å (P–O–Sb 120 to 167°)", "O3, O11, O15, O20 and O21": "1 P at 1.51 to 1.54 Å and 1 Sb at 2.19 to 2.31 Å (P–O–Sb 118 to 138°)", "O10": "1 P at 1.57 Å and 2 Sb at 2.03 and 2.69 Å"}, "shortest_distances_of_other_pairs_Å": {"Sb–Sb": 3.89}, "lowest_mixture_of_other_formulas": [{"formula": "SbPO4", "space_group": "P2_1/m", "share_of_atoms": 0.429, "formation_energy_eV_per_atom": -2.025, "structure_is_from": "the Materials Project"}, {"formula": "SbO(PO4)", "space_group": "C2/c", "share_of_atoms": 0.3, "formation_energy_eV_per_atom": -1.939, "structure_is_from": "the Materials Project"}, {"formula": "Sb2P4O13", "space_group": "C2/c", "share_of_atoms": 0.271, "formation_energy_eV_per_atom": -2.09, "structure_is_by_analogy": true}], "energy_above_that_mixture_meV_per_atom": 65}, "notes_on_the_results": {"notes": ["DFT reaches this structure both by itself and after a learned potential has taken the relaxation's first steps. No distortion of lower symmetry was looked for, except any that an order of spins or orbitals brings, so the crystal may be unstable against one.", "Another state ties with parallel spins, which are shown by convention.", "The crystal's relaxation moved far from the starting structure.", "Through its 3 to 6 O, each Sb shares corners with 0 to 1 Sb (Sb–O–Sb 111°) and 3 to 6 P. Through their 4 O, P1, P2 and P4 to P6 each share corners with 4 Sb. Through its 4 O, P3 shares corners with 5 Sb.", "Another structure of this formula, one from the Materials Project in space group P1 too, lies 4 meV per atom above the crystal, which counts as a tie, and its volume is about 2% smaller.", "The magnetic order is undecided, since the lowest states are too close to rank with confidence. The spins lie 8.5 Å or more apart and hardly couple, so they would be paramagnetic at all but the lowest temperatures.", "The gap depends on the order: in r²SCAN and on the same k-points, another state, with opposed spins and no net moment, has a gap that is 0.05 eV wider.", "The band gap runs from the top of the valence bands at the zone-boundary point k = (−0.5, 0.5, 0.5) in the majority spin to the bottom of the conduction bands at a point near k = (0.19, −0.22, 0.1) in the other. The least direct gap within one spin lies at a point near k = (0.19, −0.19, 0.1). Here k is in the reciprocal axes of the conventional cell.", "Where a spin is spread over several atoms, as here, the gap in r²SCAN was typically about half of HSE06's in our tests.", "By the formula's charges, its Sb has a partly filled s shell, so in the real crystal those ions may split into two valences, and have no moments. In our tests the lowest forms of BaBiO₃, SrBiO₃ and BiO₂ had two Bi sites and no moments."]}, "run_times": {"relaxation_and_ground_state": ["The learned potential PET-MAD, first guess at the structure, which DFT may not use (35 atoms): 32 s on 4 vCPUs (AMD EPYC).", "r²SCAN single point, 46 runs: from 11 s (35 atoms, 3×3×3 k-mesh, light settings) to 2.5 min (70 atoms, 48 k-points, spin-polarised) on 16 vCPUs (AMD EPYC), summing to 29 min.", "r²SCAN relaxation, 6 runs (35 atoms): from 50 s (96 k-points, 2 steps) to 7.4 min (96 k-points, spin-polarised, 24 steps) on 16 vCPUs (AMD EPYC), summing to 17 min.", "r²SCAN single point with band energies, 3 runs (35 atoms, spin-polarised): from 36 s (3×3×3 k-mesh, bands at 17 k-points) to 3.8 min (96 k-points, bands at 163 k-points) on 16 vCPUs (AMD EPYC), summing to 6.1 min.", "r²SCAN+SOC single point with band energies (35 atoms, 3×3×3 k-mesh, bands at 17 k-points): 1.8 min on 16 vCPUs (AMD EPYC).", "Together these used 14 vCPU-hours."]}}